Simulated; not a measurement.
{"formula": "ZrMnB4", "space_group": "Pbam", "property": "magnetic moments under pressure", "method": {"name": "r²SCAN, from cells of slightly less and more volume with the shape and atoms relaxed, at 0 K", "program": "dft", "known_error": "In our tests of r²SCAN on three strongly magnetic metals, the net moment's fall with pressure was within 12% of the measured one in two of them, but three times too small in YFe₂, and in 29 crystals whose d ln m/d ln V was 1 or more, another meta-GGA found no magnetic order in half, and typically differed by a factor of two in the rest."}, "notes": ["The remaining notes are on the crystal's structure and ground state.", "r²SCAN can give a metal moments that are too large, or that the real one lacks, and can choose the wrong order."], "caution": "The crystal's structure or ground state is in some doubt; see the notes after the results.", "values": {"log_moment_slope_with_log_volume": 3.65, "hydrostatic_bulk_modulus_GPa": 225}, "structure": {"cell": {"a": 5.801, "b": 11.226, "c": 3.294}, "sites": [["Zr", "4g", 0.1286, 0.1495, 0], ["Mn", "4g", 0.1313, 0.4126, 0], ["B", "4h", 0.0239, 0.6934, 0.5], ["B", "4h", 0.1148, 0.5477, 0.5], ["B", "4h", 0.1346, 0.9675, 0.5], ["B", "4h", 0.2107, 0.8134, 0.5]], "relaxed_in": "r²SCAN", "starting_structure": "a calculated one from the Alexandria database"}, "ground_state": {"method": "r²SCAN", "program": "dft", "energy_above_hull_meV_per_atom": 0, "magnetic_order": "antiferromagnetic"}, "notes_on_the_results": {"notes": ["With 2% less and more volume (steps of 0.02 in ln V), and the shape and atoms relaxed, in the same magnetic order, the pressure changes by +4.74 and −4.26 GPa, which is a bulk modulus of 225 GPa. Each 1% of volume changes a by 0.30%, b by 0.31% and c by 0.38%.", "The integral of the spin density's size, which is 0.39 μB per atom, changes by −7.04% when squeezed and by +7.55% when stretched, so d ln m/d ln V is 3.65.", "The remaining notes are on the crystal's structure and ground state.", "Against the structure on which the magnetic orders were first compared, the lowest one's relaxation strains the crystal by up to 1.0%."]}, "run_times": {"this_property": ["r²SCAN relaxation in a fixed cell, 6 runs (48 atoms, 216 k-points, spin-polarised): from 46 s (4 steps) to 2.1 min (2 steps) on 16 vCPUs, summing to 8.0 min."]}}